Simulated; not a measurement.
{"formula": "LiBe4P3", "space_group": "R-3m", "property": "spin–orbit splittings at the band edges", "method": {"name": "r²SCAN with spin–orbit coupling", "program": "dft", "known_error": "In our tests on 11 semiconductors with no atom heavier than tellurium, r²SCAN's split-off energies were typically 5% under the measured ones (in Carrier and Wei, arXiv:cond-mat/0403409), while its gaps are usually too narrow, and its spin splittings have had only one test against measurement (Sakano et al., arXiv:1205.3005)."}, "notes": ["The bands, and so the gap, were made self-consistent with spin–orbit coupling, with no atom moved.", "The crystal has an inversion, which with time reversal keeps every level twofold, so no band's spins are split.", "Coordinates of k are in the reciprocal axes of the conventional cell."], "values": {"r²SCAN_gap_without_the_coupling_eV": 1.1, "r²SCAN_gap_with_the_coupling_eV": 1.08, "valence_top_at": "Γ", "conduction_bottom_at": "zone-boundary point k = (0, 0.5, 1)", "valence_spin_splitting_meV": 0, "valence_spin_splitting_coefficient_α_eV_Å": 0, "conduction_spin_splitting_meV": 0, "conduction_spin_splitting_coefficient_α_eV_Å": 0}, "structure": {"cell": {"a": 3.614, "c": 28.302}, "sites": [["Li", "3a", 0, 0, 0], ["Be", "6c", 0, 0, 0.1989], ["Be", "6c", 0, 0, 0.41], ["P", "3b", 0, 0, 0.5], ["P", "6c", 0, 0, 0.2727]], "relaxed_in": "r²SCAN", "starting_structure": "a calculated one, made by putting other elements into a structure from the Materials Project or the Crystallography Open Database and relaxing it with the learned potential PET-OMat"}, "ground_state": {"method": "r²SCAN", "program": "dft", "energy_above_hull_meV_per_atom": 15, "magnetic_order": "none"}, "notes_on_the_results": {"notes": ["Without the coupling, neither edge is a threefold level that lies clear of the other bands, so no split-off energy is given.", "The remaining notes are on the crystal's structure and ground state.", "At its size, the gap in r²SCAN is typically 20 to 40% too narrow, by our tests, and can be under half the real one."]}, "run_times": {"this_property": ["r²SCAN+SOC single point with band energies (8 atoms, 100 k-points, with a search for the band edges over many further k-points): 5 s on 16 vCPUs (Intel Xeon)."]}}